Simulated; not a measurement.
{"formula": "TlNp6O18", "space_group": "P1", "property": "Bader charges", "method": {"name": "r²SCAN+U (U = 1 eV on Np), with Bader's analysis of the density", "program": "our DFT code", "known_error": "In our tests on over 100 crystals, our DFT code's and VASP's mean charges of an element differed by 0.01 e in the median, and by about 0.3 e at most, in perchlorates, where our DFT code's match a calculation with all the electrons."}, "notes": ["Sites are numbered by element in the order of the structure's list, and are given only where an element's atoms differ by 0.05 e or more.", "A Bader charge is not an oxidation state: in a salt it's usually smaller, and in an alloy it also counts how the atoms share the space.", "Our own script averages the atoms' charges, and gives any maximum of the density on a bond between two like atoms of a non-metal or metalloid to those atoms.", "The values leave out spin–orbit coupling.", "The remaining notes are on the crystal's structure and ground state.", "The ground state's moments on neptunium are the spins alone, without the orbital moments that spin–orbit coupling brings. The real moments on neptunium, and their order, may be quite different, or they may vanish.", "With spin–orbit coupling a gap in r²SCAN+U is usually too narrow, so it needn't be nearer the real one than the gap without.", "r²SCAN+U can choose the wrong magnetic order, or give one to a crystal that really has none."], "caution": "The crystal's structure or ground state is in some doubt; see the notes after the results.", "structure": {"cell": {"a": 8.019, "b": 8.03, "c": 8.165, "alpha": 91.87, "beta": 90.29, "gamma": 59.75}, "sites": [["Tl", "1a", 0.0092, -0.0602, 0.0298], ["Np", "1a", 0.4809, 0.0386, 0.7525], ["Np", "1a", 0.4826, 0.0381, 0.2525], ["Np", "1a", 0.4804, 0.5395, 0.2558], ["Np", "1a", 0.4805, 0.54, 0.7556], ["Np", "1a", 0.9805, 0.5403, 0.7563], ["Np", "1a", 0.9809, 0.5368, 0.2562], ["O", "1a", 0.1914, 0.6072, 0.8038], ["O", "1a", 0.1647, 0.2791, 0.7135], ["O", "1a", 0.2027, 0.6206, 0.2105], ["O", "1a", 0.2043, 0.2474, 0.2899], ["O", "1a", 0.3944, 0.8033, 0.7919], ["O", "1a", 0.3995, 0.856, 0.2204], ["O", "1a", 0.4242, 0.5836, 0.4888], ["O", "1a", 0.447, 0.1026, 0.9772], ["O", "1a", 0.5174, -0.0275, 0.5286], ["O", "1a", 0.5348, 0.4954, 0.0219], ["O", "1a", 0.5635, 0.2207, 0.2796], ["O", "1a", 0.5626, 0.2785, 0.7229], ["O", "1a", 0.7501, 0.4696, 0.2954], ["O", "1a", 0.7665, 0.8305, 0.2108], ["O", "1a", 0.7651, 0.4826, 0.7192], ["O", "1a", 0.799, 0.8055, 0.8033], ["O", "1a", 0.9792, 0.595, 0.48], ["O", "1a", 0.983, 0.481, 0.0313]], "relaxed_in": "r²SCAN+U (U = 1 eV on Np)", "starting_structure": "a guess, made by putting other elements into another crystal's structure, and relaxing or resizing it with learned potentials"}, "values": {"mean_charges_e": {"Tl": 0.86, "Np": 2.88, "O": -1.01}, "charges_of_unlike_sites_e": {"Np1": 2.77, "Np2": 2.9, "Np3": 2.89, "Np4": 2.92, "Np5": 2.9, "Np6": 2.91, "O1": -1.05, "O2": -0.99, "O3": -1.06, "O4": -1.02, "O5": -1.0, "O6": -1.0, "O7": -1.0, "O8": -1.01, "O9": -1.01, "O10": -1.0, "O11": -0.98, "O12": -0.98, "O13": -1.01, "O14": -1.05, "O15": -1.01, "O16": -1.03, "O17": -0.97, "O18": -0.98}, "mean_basin_volumes_Å3": {"Tl": 35.6, "Np": 14.9, "O": 16.4}}, "ground_state": {"method": "r²SCAN+U", "program": "our DFT code", "energy_above_hull_meV_per_atom": 16, "magnetic_order": "ferrimagnetic"}, "notes_on_the_results": {"notes": ["The basins leave out 7% of the cell, where the density is under 0.001 electrons per bohr³.", "The remaining notes are on the crystal's structure and ground state.", "The crystal's relaxation moved far from the starting structure."]}, "run_times": {"this_property": ["Our DFT code, r²SCAN+U single point with Bader charges (25 atoms, 120 k-points, spin-polarised): 9.6 min on 16 vCPUs (Intel Xeon)."]}}